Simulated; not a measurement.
{"fragment": "SiH3", "formula": "SiH3", "covered_by": "Ru*, 16 in the cell, or 16.5 a nm²", "face": "CsCl-type RuSi(110)", "about": "Part of a network of reactions for the thermal atomic layer deposition of RuSi on itself. The slab was cut from the crystal at rev-vdW-DF2's lattice (a = 2.931 Å), and is 6.3 Å thick, with its lowest 50% of atoms held and Ru and Si outermost. In rev-vdW-DF2 it had the lowest surface energy of 8 endings of 5 low-index faces that aren't polar, each in its smallest cell, at chemical potentials midway between those of the film's equilibria with its two neighbouring solids. In rev-vdW-DF2's tests of this slab with Cl, CO and an adatom, a finer k-mesh than the energies' moved an energy of adsorption by up to 0.03 eV (1.5%), a wider cell (where the site was the same) by 0.02 eV (1.1%), and more held layers by 0.04 eV (2.2%), where the percentages are of those energies' mean size. The film is taken to be this form of the crystal, though it may grow in another, or be amorphous.", "method": "Plane-wave PAW DFT in our DFT code. rev-vdW-DF2 made the structures and vibrations, from starts that learned potentials proposed, and r²SCAN+rVV10, optB88-vdW and RPBE are single points on those structures. optB88-vdW is close kin to rev-vdW-DF2, so their agreement shows little. RPBE has no dispersion, so it binds large fragments too weakly, to the slab and to each other. A star marks what is adsorbed. Energies are electronic, with no zero-point energy unless they say so. PET-MAD ran with D3 dispersion. The slab is Ru32Si32, with its lowest 32 atoms held, in a cell of 0.97 nm² by 25 Å, with a dipole correction. Its k-mesh is 2×2 shifted for structures and 3×3 for energies, which are extrapolated from a Gaussian smearing of 0.2 eV. Each energy had a search for lower electronic states. rev-vdW-DF2's also tested for a magnet, and the other methods have spin only where it found one. But r²SCAN+rVV10, which favours magnets, was tried with spin on this layer in any case. In a bond or a structure the slab's atoms are marked (s) and the layer's (l), and z is from the slab's highest atom under the layer alone. Atoms count as bonded within 1.22 times the sum of their covalent radii plus 0.1 Å, and hollows of different stacking aren't told apart. Wavenumbers are with the slab held still, so by the reduced mass the stretch of a bond to one of its atoms is too low, by up to about half where that atom is much the lighter. The layer is held still too, so the stretch of a heavy atom's bond to one of its light atoms can be several times too low. The layer serves as the surface. Its atoms stay near their places in the lowest arrangement found in which all touch the slab, and none of the slab's moves by over about 1.8 Å. Each energy is taken against that layer alone. Whatever the equation names is added to the whole layer. Whether such a layer would form, or last at a process's temperature, isn't tested here.", "the_layer_alone_in_rev-vdW-DF2": {"copies_by_their_bonds": {"Ru to 2 Ru and 2 Si": 8, "Ru to 2 Ru": 8}, "contacts_of_bonding_length_between_copies": {"Ru–Ru": 44}}, "known_errors": ["Against 9 binding energies of H, O and small molecules on Ru, Rh and Ir, derived from measurements, the mean absolute error was 0.33 eV (29% of the mean size) in rev-vdW-DF2, 0.49 (43%) in r²SCAN+rVV10, 0.33 (29%) in optB88-vdW and 0.29 (25%) in RPBE. In rev-vdW-DF2, all of them were too strong. RPBE's error is mostly that of NH₃ and two alkanes, which it binds too weakly or not at all. In rev-vdW-DF2, 7 differences between them of over 0.2 eV (0.61 on average) were 25% off, and 100% had the right sign. So rev-vdW-DF2 missed our pass mark (0.2 eV and 25%, with differences under 50% off and 85% right in sign). Trends between faces are barely tested. No measured case had a halogen, a precursor or a large ligand, or was on Mo or a compound.", "That check is of clean faces. Among spectators only two values were checked, water's binding among O on Ru and CO's barrier to burning among O on Rh (with 0.44 of a layer, against the measured 0.5), and the mean absolute error was 0.18 eV (20% of the mean size) in rev-vdW-DF2, 0.33 (37%) in r²SCAN+rVV10, 0.18 (21%) in optB88-vdW and 0.27 (30%) in RPBE. These are too few for a pass.", "A lower arrangement may exist. A fragment that is no step's reactant has seldom had such a start.", "Of 161 random states and tops on covered faces, a search twice as long from another seed found one lower by over 0.1 eV for 29 (18%), by 1.12 eV at most, and only a higher one for 25. It found one for 1 of the 2 that had none.", "In 14 random cases with no spin in the narrower cells, VASP's r²SCAN+rVV10 gave the saddles' heights over their two ends within 0.008 eV of this program's on average (1.0% of their mean size), and 0.04 eV at worst."], "search": "The learned potential PET-MAD relaxed 32 starts, and then 16 changes to the lowest. Another learned potential relaxed the lowest again, with more starts. DFT relaxed 2 of the proposed structures.", "reaction": "SiH4(g) → SiH3* + 0.5 H2(g)", "its_energy_eV": {"covered": {"rev-vdW-DF2": -2.19, "r²SCAN+rVV10": -2.51, "optB88-vdW": -2.07, "RPBE": -1.64, "range": "0.87 eV, 41% of their mean size (0.44 eV without RPBE)", "signs": "agree"}, "clean": {"rev-vdW-DF2": -1.34, "r²SCAN+rVV10": -1.46, "optB88-vdW": -1.2, "RPBE": -0.82}}, "rise_from_the_clean_face_eV": {"rev-vdW-DF2": -0.85, "r²SCAN+rVV10": -1.06, "optB88-vdW": -0.86, "RPBE": -0.83, "range": "0.23 eV, 26% of their mean size (0.21 eV without RPBE)", "signs": "agree"}, "in_rev-vdW-DF2": {"bonded": "Si to 2 Ru; H to 1 Ru", "bonded_on_the_clean_face": "Si to 2 Ru; H to 1 Ru", "bonds_to_the_slab_Å": {"Si1–Ru(l)": [2.36, 2.41], "H3–Ru(l)": [1.68]}, "own_bonds_Å": {"Si1–H2": 1.5, "Si1–H3": 1.8, "Si1–H4": 1.5}, "bader_charge_e": 0.28, "bader_charges_e": {"Si1": 1.87, "H2": -0.62, "H3": -0.33, "H4": -0.63}, "work_function_eV": {"the_layer_alone": 5.37, "with_it": 5.26}, "wavenumbers_cm-1": "53 173 243 334 403 497 603 825 915 1715 2083 2095", "structure_Å": "Si1 0.00 0.00 4.29; H2 -0.80 0.75 5.32; H3 -1.43 -1.05 3.95; H4 0.97 -0.86 5.05; Ru(l) 0.57 1.19 2.33; Ru(l) -0.98 -1.00 2.33"}, "doubts": ["Some of these results are doubtful; see the notes after them."], "notes_on_the_results": {"doubts": ["SiH3* has a moment in r²SCAN+rVV10 that differs from rev-vdW-DF2's by over 2 μB, so that energy may include the slab's own magnetism.", "SiH3* had the program's warning on its electronic state: lower energy magnetic state, saddle point, unconfirmed state.", "The layer alone has a moment in r²SCAN+rVV10 that differs from rev-vdW-DF2's by over 2 μB, so that energy may include the slab's own magnetism.", "The layer alone had the program's warning on its electronic state: lower energy magnetic state, saddle point, unconfirmed state."]}, "run_times": ["a search for a fragment's layers with the learned potential PET-MAD (84 atoms): 1,444 s on 16 vCPUs (AMD EPYC).", "anneals by molecular dynamics, and relaxations with a learned potential, and not DFT (80 atoms): 125 s on one shared H100.", "relaxations with a learned potential, and not DFT, 2 runs (80 to 84 atoms): 1 to 15 s each on one shared H100.", "rev-vdW-DF2 relaxation of a slab in our DFT code, 6 runs (80 to 84 atoms): 163 to 454 s each on 16 vCPUs (AMD EPYC, Intel Xeon).", "rev-vdW-DF2 single point on a slab in our DFT code, with a search for lower electronic states, 4 runs (80 to 84 atoms): 61 to 293 s each on 16 vCPUs (AMD EPYC, Intel Xeon).", "a search for a fragment's poses with the learned potential PET-MAD (84 atoms): 220 s on 16 vCPUs (Intel Xeon).", "r²SCAN+rVV10 single point on a slab in our DFT code, with a search for lower electronic states, 4 runs (80 to 84 atoms): 137 to 5,052 s each on 16 vCPUs (AMD EPYC, Intel Xeon).", "optB88-vdW single point on a slab in our DFT code, with a search for lower electronic states, 2 runs (80 to 84 atoms): 46 to 104 s each on 16 vCPUs (AMD EPYC, Intel Xeon).", "RPBE single point on a slab in our DFT code, with a search for lower electronic states, 2 runs (80 to 84 atoms): 57 to 59 s each on 16 vCPUs (Intel Xeon).", "rev-vdW-DF2 force constants of an adsorbate by finite differences in our DFT code (84 atoms): 232 s on 16 vCPUs (AMD EPYC)."]}